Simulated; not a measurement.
{"material": "amorphous SiO₂/largely crystalline HfO₂ with an oxide layer of 50% Lu and 50% Nb", "family": "dipole layers between amorphous silica and largely crystalline hafnia", "design": {"dopant": "Nb", "codopant": "Lu", "share": 50}, "added_cations_1e14_per_cm2": {"Lu": 3.63, "Nb": 3.63}, "method": "Learned potentials made this structure. NEP89 quenched the two films, and PET-MAD relaxed them, and then, with every mass set to 25 u, melted the middle of the stack at 5000 K, held it at 3200 K for 4.5 ps, cooled it to 1400 K in 9 ps and then to 100 K, and relaxed it. r²SCAN at 500 eV (PAW, Γ point, dipole correction) then relaxed it for up to 12 steps, towards 0.12 eV/Å. Atoms tagged 0 stayed where the potentials put them, and those tagged 2 moved as one body. The undoped stacks' and crystalline oxides' values were calculated beforehand in the DFT code, with the same PAW files. A threshold shift is the vacuum step of a blank, which is the same stack with a layer of HfO₂, less this stack's.", "check_against_measurements": "This method missed its check: for six elements, differences between mean shifts were 0.32 V off, where 0.25 was allowed and predicting no change gives 0.44. That supports a large change's direction, and not its size. The other quantities are unchecked. No measured shift was compared for Lu. No measured shift was compared for Nb.", "limits": "There is no silicon channel, gate metal or fixed charge, and the layer was put at the interface by hand. The potentials have no explicit long-range electrostatics. PET-MAD's energies favour large dipoles more than r²SCAN's do, so it probably exaggerates differences between layers. The slab's free faces can set its gap. The melt's height is fixed by an assumed volume for each oxide, which the added thickness mostly repeats.", "note": "This is one small glass. Its step scatters from glass to glass by 0.6 to 1.2 V, depending on the layer, so only the mean of many is a prediction. A state's shares are as the DFT code divides it among the atoms, and another division would give other shares.", "zero_of_the_shifts": "The blank only adds HfO₂ to HfO₂, which should shift nothing, yet its vacuum step lies 0.26 ± 0.05 V from that of the stack with no layer, for an unknown cause. So the zero of these shifts is unsure by about that much, and those from the blank were mostly more negative than the measured ones.", "threshold_shift_of_all_cells_V": {"mean": 0.104, "standard_error": 0.074, "cells": 128, "mean_from_the_stack_with_no_layer": 0.369}, "r2SCAN": {"vacuum_step_hafnia_less_silica_eV": -1.472, "slab_gap_eV": 3.178, "highest_filled_state_shares": {"O": 0.93, "Si": 0.03, "Hf": 0.0, "Nb": 0.01, "Lu": 0.03}, "lowest_empty_state_shares": {"O": 0.31, "Si": 0.0, "Hf": 0.03, "Nb": 0.65, "Lu": 0.01}, "threshold_shift_V": 0.698, "largest_force_left_eV_per_angstrom": 0.253, "dopants": {"Lu": {"effective_coordination_number": 5.65, "oxygen_bond_angstrom": 2.248, "share_of_its_oxygens_on_Si": 0.24, "share_of_its_oxygens_on_Hf": 0.59}, "Nb": {"effective_coordination_number": 4.43, "oxygen_bond_angstrom": 1.92, "share_of_its_oxygens_on_Si": 0.18, "share_of_its_oxygens_on_Hf": 0.59}}, "Si_O_Si_bridges": 43, "oxygens_on_one_Si": 10, "O_O_bonds": 0}, "structure_from_the_learned_potentials": {"cell_angstrom": [10.5, 10.5, 30.0], "elements": "O O O O O O Si O O O O Si O Si O O O O O O Si Si O O O Si O O Si Si O O Si O O O Si Si O O O Si O Si O Si O O O O O Si Si Si O O Si Si O Si O Si O Si O O O Si O O O Si O O O Hf O O O Hf Hf Hf O O O Hf Hf O O O O O O O O O O O Hf O O Hf O Hf O Hf O O Hf Hf O O Hf O O Hf Hf Hf O O O O O Hf Hf Hf O O O O O O Hf O O O Hf Hf O O Hf Hf O O Nb O O O O O Lu Lu O O O Nb Lu O O Nb Lu O O O O Nb O O", "tags": "100011010110110101000100011010111101001101001011100110001101101100100010121122221211212212122221111112212112212121122112222121111212211211122212111111111111111111111111", "positions_angstrom": [[0.994, 0.575, 13.539], [0.661, 9.747, 8.442], [6.392, 0.08, 6.177], [7.056, 6.276, 8.066], [9.57, 0.092, 11.633], [6.742, 3.928, 9.848], [3.548, 4.322, 8.688], [2.135, 4.416, 15.542], [1.014, 5.761, 5.819], [2.3, 8.141, 9.571], [1.072, 6.706, 14.468], [2.032, 4.522, 6.118], [2.624, 8.765, 13.508], [6.056, 9.952, 10.054], [0.21, 8.219, 6.324], [8.768, 1.788, 9.597], [8.786, 9.761, 7.166], [3.414, 5.281, 9.989], [6.623, 9.384, 8.591], [3.448, 2.837, 9.336], [7.683, 5.137, 8.997], [7.143, 9.002, 12.656], [4.848, 4.446, 7.719], [6.923, 8.059, 6.241], [3.56, 4.6, 5.466], [0.724, 8.008, 9.126], [3.715, 6.726, 14.512], [0.083, 6.417, 8.23], [2.958, 9.496, 10.258], [8.781, 2.547, 8.191], [7.066, 9.203, 11.074], [2.545, 6.521, 12.186], [9.224, 1.638, 11.134], [5.816, 8.125, 13.212], [0.452, 0.403, 6.063], [2.887, 3.904, 12.214], [10.4, 6.648, 6.62], [6.131, 1.59, 6.744], [10.397, 7.634, 10.469], [7.943, 2.417, 11.806], [1.228, 3.154, 5.669], [2.421, 5.178, 11.295], [7.602, 1.926, 7.303], [0.953, 1.858, 6.63], [1.839, 10.103, 11.3], [5.069, 4.354, 6.112], [8.671, 5.696, 10.16], [4.575, 9.33, 10.55], [0.864, 5.139, 10.765], [2.431, 1.623, 7.239], [10.278, 2.245, 7.684], [4.101, 3.107, 12.978], [6.552, 2.633, 10.898], [3.51, 1.493, 8.431], [5.62, 2.829, 5.792], [5.017, 1.381, 7.898], [8.439, 6.448, 13.457], [10.038, 6.085, 10.957], [8.871, 6.285, 6.134], [2.345, 7.188, 13.664], [5.934, 2.125, 15.565], [7.275, 6.494, 6.475], [9.739, 5.977, 12.559], [0.656, 0.517, 11.986], [2.263, 4.556, 7.73], [8.531, 4.134, 8.059], [6.157, 1.103, 10.297], [10.399, 9.663, 6.996], [6.222, 5.468, 5.72], [3.064, 0.186, 9.241], [5.405, 3.002, 11.987], [7.186, 9.444, 7.056], [0.483, 1.301, 20.948], [4.022, 10.241, 24.522], [3.836, 7.025, 20.46], [9.638, 8.129, 20.366], [9.258, 2.594, 22.52], [7.518, 7.801, 24.476], [7.524, 10.244, 24.525], [5.769, 3.842, 24.104], [5.719, 0.817, 20.175], [7.521, 1.184, 22.999], [7.36, 6.435, 20.966], [8.364, 4.137, 20.076], [4.02, 2.548, 24.472], [2.784, 8.813, 20.56], [4.024, 6.428, 22.998], [9.271, 0.064, 22.711], [4.643, 9.724, 15.195], [4.019, 4.992, 24.53], [5.951, 6.106, 15.622], [2.264, 2.588, 22.519], [0.524, 4.988, 24.534], [9.266, 7.842, 22.519], [5.773, 0.065, 22.707], [7.545, 1.287, 20.923], [6.628, 7.997, 18.151], [3.879, 1.271, 20.9], [2.195, 2.48, 20.358], [7.77, 9.102, 20.148], [8.172, 0.726, 16.237], [5.774, 9.093, 24.097], [5.767, 2.592, 22.516], [6.513, 4.489, 20.552], [7.519, 4.993, 24.534], [9.312, 2.32, 20.359], [5.822, 2.864, 19.564], [0.514, 2.546, 24.475], [9.268, 3.843, 24.109], [6.117, 7.798, 20.036], [5.773, 5.312, 22.714], [1.998, 10.17, 16.132], [7.521, 6.432, 23.004], [5.758, 5.683, 19.179], [8.724, 1.809, 18.511], [2.275, 9.09, 24.097], [0.525, 6.426, 23.002], [6.5, 0.26, 15.217], [7.199, 4.072, 16.959], [2.28, 7.837, 22.512], [7.514, 2.55, 24.477], [4.028, 7.799, 24.47], [9.272, 5.316, 22.722], [3.556, 5.593, 18.934], [4.021, 1.179, 22.997], [10.38, 5.293, 19.125], [0.149, 6.419, 20.849], [4.843, 9.429, 20.292], [0.461, 3.554, 19.961], [0.53, 7.796, 24.469], [9.039, 3.29, 14.985], [2.273, 5.31, 22.712], [9.272, 9.095, 24.102], [3.762, 6.443, 17.069], [0.806, 9.056, 20.692], [0.522, 10.237, 24.528], [5.867, 2.744, 17.518], [2.721, 0.024, 14.334], [6.068, 0.683, 18.184], [2.269, 0.062, 22.708], [0.52, 1.178, 23.002], [2.27, 3.842, 24.104], [4.262, 3.916, 17.333], [5.774, 7.841, 22.512], [3.775, 5.071, 15.797], [3.665, 1.649, 13.527], [0.338, 1.599, 16.699], [4.66, 4.056, 14.233], [1.647, 5.786, 18.554], [9.916, 4.334, 17.274], [6.934, 4.146, 14.645], [7.946, 9.885, 18.018], [7.055, 10.439, 13.39], [2.443, 9.132, 18.654], [10.092, 9.702, 18.273], [1.315, 10.418, 17.827], [7.562, 6.314, 17.166], [6.905, 8.705, 15.75], [0.305, 2.058, 11.39], [9.282, 2.428, 16.702], [0.078, 5.02, 15.268], [8.338, 8.038, 13.129], [3.377, 4.053, 20.14], [7.225, 5.487, 13.089], [8.7, 6.16, 15.092], [5.364, 7.877, 14.976], [2.118, 1.374, 18.686], [9.185, 6.918, 18.642]]}, "structure_after_r2SCAN": {"cell_angstrom": [10.5, 10.5, 30.0], "elements": "O O O O O O Si O O O O Si O Si O O O O O O Si Si O O O Si O O Si Si O O Si O O O Si Si O O O Si O Si O Si O O O O O Si Si Si O O Si Si O Si O Si O Si O O O Si O O O Si O O O Hf O O O Hf Hf Hf O O O Hf Hf O O O O O O O O O O O Hf O O Hf O Hf O Hf O O Hf Hf O O Hf O O Hf Hf Hf O O O O O Hf Hf Hf O O O O O O Hf O O O Hf Hf O O Hf Hf O O Nb O O O O O Lu Lu O O O Nb Lu O O Nb Lu O O O O Nb O O", "tags": "100011010110110101000100011010111101001101001011100110001101101100100010121122221211212212122221111112212112212121122112222121111212211211122212111111111111111111111111", "positions_angstrom": [[1.144, 0.622, 13.454], [0.661, 9.747, 8.442], [6.392, 0.08, 6.177], [7.056, 6.276, 8.066], [9.57, 0.132, 11.666], [6.753, 3.933, 9.82], [3.548, 4.322, 8.688], [2.345, 4.637, 15.406], [1.014, 5.761, 5.819], [2.319, 8.114, 9.475], [1.35, 7.008, 14.327], [2.032, 4.522, 6.118], [2.955, 8.985, 13.306], [6.048, 9.931, 10.06], [0.21, 8.219, 6.324], [8.761, 1.789, 9.598], [8.786, 9.761, 7.166], [3.485, 5.332, 9.938], [6.623, 9.384, 8.591], [3.448, 2.837, 9.336], [7.683, 5.137, 8.997], [7.12, 9.08, 12.708], [4.848, 4.446, 7.719], [6.923, 8.059, 6.241], [3.56, 4.6, 5.466], [0.731, 8.032, 9.082], [3.968, 6.896, 14.338], [0.083, 6.417, 8.23], [2.947, 9.459, 10.214], [8.781, 2.547, 8.191], [6.99, 9.147, 11.109], [2.703, 6.703, 12.037], [9.254, 1.663, 11.129], [5.963, 8.222, 13.516], [0.452, 0.403, 6.063], [2.955, 4.067, 12.203], [10.4, 6.648, 6.62], [6.131, 1.59, 6.744], [10.387, 7.699, 10.416], [7.981, 2.474, 11.791], [1.228, 3.154, 5.669], [2.504, 5.318, 11.24], [7.602, 1.926, 7.303], [0.953, 1.858, 6.63], [1.759, 10.028, 11.196], [5.069, 4.354, 6.112], [8.712, 5.683, 10.154], [4.558, 9.314, 10.517], [0.942, 5.236, 10.743], [2.431, 1.623, 7.239], [10.278, 2.245, 7.684], [4.187, 3.261, 12.91], [6.596, 2.627, 10.852], [3.51, 1.493, 8.431], [5.62, 2.829, 5.792], [5.017, 1.381, 7.898], [8.584, 6.7, 13.379], [10.085, 6.148, 10.902], [8.871, 6.285, 6.134], [2.63, 7.424, 13.498], [6.083, 2.403, 15.383], [7.275, 6.494, 6.475], [9.883, 6.141, 12.527], [0.682, 0.514, 11.936], [2.263, 4.556, 7.73], [8.531, 4.134, 8.059], [6.178, 1.091, 10.301], [10.399, 9.663, 6.996], [6.222, 5.468, 5.72], [3.064, 0.186, 9.241], [5.457, 3.066, 11.92], [7.186, 9.444, 7.056], [0.801, 1.704, 20.675], [4.361, 10.639, 24.237], [4.178, 7.295, 20.22], [9.958, 8.566, 20.066], [9.597, 2.992, 22.235], [7.857, 8.199, 24.191], [7.863, 10.642, 24.239], [6.108, 4.24, 23.819], [6.093, 1.03, 19.932], [7.86, 1.582, 22.714], [7.668, 6.768, 20.705], [8.624, 4.478, 19.926], [4.359, 2.946, 24.186], [3.092, 9.094, 20.269], [4.363, 6.826, 22.713], [9.61, 0.462, 22.425], [4.751, 9.96, 15.26], [4.358, 5.39, 24.245], [6.382, 6.261, 15.493], [2.603, 2.986, 22.234], [0.864, 5.386, 24.249], [9.605, 8.24, 22.234], [6.112, 0.463, 22.422], [7.901, 1.628, 20.66], [6.855, 8.02, 17.862], [4.255, 1.627, 20.626], [2.516, 2.759, 20.066], [7.923, 9.435, 19.804], [8.366, 1.015, 15.983], [6.113, 9.491, 23.811], [6.106, 2.99, 22.231], [6.783, 4.7, 20.409], [7.858, 5.391, 24.249], [9.626, 2.72, 20.058], [6.12, 3.094, 19.356], [0.854, 2.944, 24.19], [9.607, 4.241, 23.824], [6.382, 8.019, 19.781], [6.112, 5.71, 22.429], [2.016, 10.288, 15.999], [7.86, 6.83, 22.719], [6.051, 5.859, 19.016], [8.925, 2.302, 18.253], [2.614, 9.488, 23.812], [0.864, 6.824, 22.716], [6.509, 0.492, 15.067], [7.526, 4.162, 16.729], [2.619, 8.235, 22.227], [7.853, 2.948, 24.192], [4.367, 8.197, 24.185], [9.612, 5.714, 22.437], [3.958, 5.89, 18.642], [4.36, 1.577, 22.712], [10.858, 5.717, 18.816], [0.576, 6.886, 20.544], [5.088, 9.706, 20.005], [0.799, 3.901, 19.562], [0.869, 8.194, 24.183], [9.309, 3.589, 14.762], [2.612, 5.708, 22.426], [9.611, 9.493, 23.817], [4.291, 6.922, 16.734], [1.128, 9.535, 20.407], [0.862, 10.635, 24.242], [6.12, 2.981, 17.339], [2.897, 0.159, 14.274], [6.367, 0.9, 17.921], [2.608, 0.46, 22.423], [0.859, 1.576, 22.716], [2.61, 4.24, 23.819], [4.588, 4.313, 17.123], [6.113, 8.239, 22.227], [3.973, 5.316, 15.524], [3.765, 1.847, 13.547], [0.569, 1.871, 16.581], [4.821, 4.27, 14.088], [2.083, 6.164, 18.128], [10.057, 4.944, 17.046], [7.162, 4.288, 14.446], [8.101, 9.905, 17.626], [7.001, 10.613, 13.248], [2.673, 9.204, 18.357], [10.236, 9.961, 18.163], [1.519, 10.576, 17.725], [8.103, 6.271, 17.044], [7.143, 9.129, 15.73], [0.345, 2.062, 11.332], [9.454, 2.562, 16.415], [0.296, 5.306, 15.008], [8.479, 8.28, 13.065], [3.63, 4.379, 19.813], [7.4, 5.711, 12.983], [8.953, 6.465, 14.978], [5.594, 7.985, 15.378], [2.464, 1.504, 18.489], [9.533, 7.305, 18.44]]}, "run_times": ["melt and quench of 2 cells with the learned potential PET-MAD, 64 runs (168 atoms): 2,389 to 7,216 s each on 4 vCPUs (AMD EPYC, Intel Xeon).", "r²SCAN relaxation, 128 runs (168 atoms): 129 to 948 s each on 16 vCPUs (AMD EPYC, Intel Xeon).", "HSE06 single point, 4 runs (168 atoms): 418 to 875 s each on 16 vCPUs (AMD EPYC, Intel Xeon)."]}